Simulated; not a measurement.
{"formula": "GeMoO4", "space_group": "I4_1md", "property": "orbital make-up of the electronic states", "method": {"name": "r²SCAN+U (U = 2.7 eV on Mo), with Löwdin's projections of the states", "program": "our DFT code", "known_error": "In our tests on eleven compounds of Cr to Ni, VASP's U, which acts on other orbitals than our DFT code's, gave the d states 1 to 9 points more of the valence edge, in one made the lowest empty state another band's, and moved the d states' centre up by up to 0.4 eV and the anion's p down by up to 0.6 in the five where those were compared, while another choice of orbitals often changes a share by 10 to 60% of itself."}, "notes": ["Our DFT code projects the states on free atoms' orbitals, made orthogonal by Löwdin's method, and our own script averages over energy, so counts and shares are approximate.", "A shell's centre is the mean energy of the middle 80% of its filled states, over all its element's atoms, and its marks are the means around their 10% and 90% points. Its count includes its share of the bonds, so a formally empty shell has one too.", "What a shell has below the lowest energy that is counted, as in the 2s bands of N, O and F, is left out, so its count can be short.", "Energies are from the valence-band top, and states are counted down to −12 eV, or −17 for Ge 4s. A shell may have gaps between its marks, so its centre is a mean and needn't be a level. Weight in a distant band can pull a mark far out, and the centre too.", "The U lowers the filled states of the shell that it acts on and raises the empty ones, so these figures depend on its size.", "The shares of the highest filled and the lowest empty state are means over any states that are degenerate with them. Those within 0.3 eV can differ, since a flatter band nearby can outweigh that state.", "The rest of the states lies in shells that aren't named, such as most elements' outer s, or in no orbital, as between the atoms. Most metals' empty p shells aren't projected on, so their neighbours' counts and shares take in part of that weight.", "The remaining notes are on the crystal's structure and ground state.", "The gap in r²SCAN+U may be too narrow, but a U on Mo or W can also open a gap in a crystal that is really a metal.", "r²SCAN+U can choose the wrong magnetic order, or give one to a crystal that really has none."], "caution": "The crystal's structure or ground state is in some doubt; see the notes after the results.", "structure": {"cell": {"a": 6.404, "c": 6.113}, "sites": [["Ge", "4a", 0, 0, 0], ["Mo", "4a", 0, 0, 0.4978], ["O", "8b", 0, 0.304, 0.0169], ["O", "8b", 0, 0.3067, 0.485]], "relaxed_in": "r²SCAN+U (U = 2.7 eV on Mo)", "starting_structure": "a calculated one from the Alexandria database"}, "values": {"filled_shells": {"Ge 4s": {"electrons_per_atom": 0.6, "centre_eV": -9.08, "lower_mark_eV": -10.5, "upper_mark_eV": -4.6}, "Ge 4p": {"electrons_per_atom": 0.9, "centre_eV": -6.33, "lower_mark_eV": -8.1, "upper_mark_eV": -3.6}, "Mo 4d": {"electrons_per_atom": 3.7, "centre_eV": -4.02, "lower_mark_eV": -7.5, "upper_mark_eV": -0.6}, "O 2p": {"electrons_per_atom": 5.0, "centre_eV": -4.4, "lower_mark_eV": -7.6, "upper_mark_eV": -2.3}}, "shares_within_0.3_eV_of_the_valence_band_top_percent": {"Mo 4d": 53, "O 2p": 43, "Ge 4p": 1, "the rest": 3}, "shares_within_0.3_eV_of_the_conduction_band_bottom_percent": {"Mo 4d": 79, "O 2p": 20, "the rest": 1}, "shares_of_the_highest_filled_state_percent": {"Mo 4d": 54, "O 2p": 44, "the rest": 2}, "shares_of_the_lowest_empty_state_percent": {"Mo 4d": 85, "O 2p": 14, "the rest": 1}, "other_spins_edge_below_the_valence_band_top_eV": 1.41, "other_spins_edge_above_the_conduction_band_bottom_eV": 1.29, "top_and_bottom_have_opposite_spins": false}, "ground_state": {"method": "r²SCAN+U", "program": "our DFT code", "energy_above_hull_meV_per_atom": 32, "magnetic_order": "ferromagnetic"}, "notes_on_the_results": {"notes": ["The remaining notes are on the crystal's structure and ground state.", "The gap depends on the magnetic order: on the k-points of the final runs in r²SCAN+U, an order with opposed spins at +10.7 meV per Mo has a gap about 0.5 eV wider than the given order's.", "The electrons with a U may settle in several states, and this is the lowest that a search found in this cell."]}, "run_times": {"this_property": ["Our DFT code, r²SCAN+U single point with density of states (12 atoms, 7×7×7 k-mesh, 13×13×13 k-mesh for the density of states, spin-polarised): 44 s on 16 vCPUs (AMD EPYC)."]}}